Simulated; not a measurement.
{"formula": "Sr3Au4Sn4", "space_group": "Immm", "property": "Mössbauer parameters", "of": {"nucleus": "119Sn"}, "method": {"name": "r²SCAN", "program": "dft", "known_error": "In our tests its isomer shifts missed 27 measured ones by 0.12 mm/s on average, and its splittings were typically a quarter off, and too large for tin(II)."}, "notes": ["The parameters are for atoms at rest. Velocities are for the γ ray of 23.87 keV. The splitting has the sign of eQVzz, for the excited level's tabulated quadrupole moment Q of −132 mb (Stone, IAEA, INDC(NDS)-0833, 2021). A site's number counts its element's sites in the structure's order.", "The isomer shift is against CaSnO₃ or SnO₂, from the density at the nucleus by a straight line that is fitted to the measured shifts of 27 sites. How well it ranks similar crystals hasn't been tested.", "Spin–orbit coupling is left out, which can move the gradients at and beside Au and Sn. In our tests it moved some heavy elements' by next to nothing, and Bi's in Bi₂Se₃ by over half."], "structure": {"cell": {"a": 4.366, "b": 4.711, "c": 28.678}, "sites": [["Sr", "2a", 0, 0, 0], ["Sr", "4j", 0.5, 0, 0.355], ["Au", "4i", 0, 0, 0.4518], ["Au", "4j", 0.5, 0, 0.1895], ["Sn", "4i", 0, 0, 0.2531], ["Sn", "4j", 0.5, 0, 0.095]], "relaxed_in": "r²SCAN", "starting_structure": "a calculated one from the Alexandria database"}, "values": {"sites": {"Sn1": {"isomer_shift_mm_per_s": 2.21, "quadrupole_splitting_mm_per_s": 1.08, "Vzz_1e21_V_per_m2": -12.7, "asymmetry": 0.44, "Vzz_axis": "along c"}, "Sn2": {"isomer_shift_mm_per_s": 1.92, "quadrupole_splitting_mm_per_s": -0.84, "Vzz_1e21_V_per_m2": 9.96, "asymmetry": 0.33, "Vzz_axis": "along a"}}, "mean_isomer_shift_mm_per_s": 2.07}, "ground_state": {"method": "r²SCAN", "program": "dft", "energy_above_hull_meV_per_atom": 46, "magnetic_order": "none"}, "notes_on_the_results": {"notes": ["By Löwdin's projections, Sn1's valence shell holds 1.52 s and 2.79 p electrons, of which the p orbital along the axis of Vzz holds 1.10 electrons, and the two across it 0.84 each on average; Sn2's valence shell holds 1.42 s and 3.11 p electrons, of which the p orbital along the axis of Vzz holds 0.98 electrons, and the two across it 1.06 each on average. These counts move charge from anions to cations, so they compare only between sites with like neighbours, and to about 0.03 electron. In our tests such counts followed large changes of a gradient, but not always those of about 10%. In a few test crystals an s electron was worth about +3.6 mm/s of shift, and a p electron −0.4."]}, "run_times": {"this_property": ["r²SCAN single point with electric field gradients (11 atoms, 675 k-points): 19 s on 16 vCPUs (AMD EPYC).", "r²SCAN single point with electric field gradients (11 atoms, 288 k-points): 34 s on 4 vCPUs (AMD EPYC).", "r²SCAN single point (11 atoms, 288 k-points): 52 s on 4 vCPUs (AMD EPYC).", "Together these used 11 vCPU-minutes."]}}